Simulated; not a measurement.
{"formula": "La5Co2Ag", "space_group": "I4/mcm", "property": "relaxed structure and formation energy", "method": {"name": "r²SCAN", "program": "dft", "known_error": "On magnetic metals in our tests, it missed measured formation enthalpies by 0.08 eV per atom and volumes by 2% on average. Its competing phases and elements may have used any of our builds. Put on one zero, their energies agreed within 0.13 meV per atom in nine of ten, but about one magnetic run in fifty ended in another state."}, "notes": ["A learned potential took the relaxation's first steps, and DFT finished it. No distortion of lower symmetry was looked for, except any that an order of spins or orbitals brings, so the crystal may be unstable against one.", "The hull is built from a list of measured and predicted phases of these elements, in the same method. Most of those were relaxed by a learned potential and then loosely by DFT, which in a few left the potential's cell as it was.", "In our tests the cohesive energies of 22 transition metals missed by 0.4 eV per atom on average, and a compound carries its elements' errors in proportion.", "The states at the Fermi level are averaged over about 0.1 eV.", "A label such as La1 counts that element's sites, in the structure's order.", "The formation energy is relative to double hcp La, ferromagnetic fcc Co (lower in r²SCAN than its usual form) and fcc Ag.", "Our list of phases has no other structure of this formula, so none was compared.", "r²SCAN puts the magnetic metals Cr, Fe and Co too low in energy beside many of their compounds, so one that has been made can seem unstable, most of all where that element is among its competing phases. In our tests, the formation energies of CoSb, Co₂P, Zr₂Co, HfCo₂, FeGe, FeSi and Cr₃Si lay about 0.1 to 0.2 eV per atom above measured ones, but those of Pt's alloys with Cr or Fe (CrPt₃, FePt, FePt₃ and Fe₃Pt) lay about as far below.", "r²SCAN can give a metal moments that are too large, or that the real one lacks, and can choose the wrong order."], "caution": "Some of these results are doubtful; see the notes after them.", "values": {"formation_energy_eV_per_atom": -0.055, "energy_above_hull_meV_per_atom": 57, "cohesive_energy_eV_per_atom": 4.05, "band_gap_eV": 0.0, "states_at_fermi_level_per_eV_per_atom": 0.69, "unenhanced_sommerfeld_coefficient_mJ_per_K2_per_mol_of_atoms": 1.62, "density_g_per_cm3": 6.95, "volume_Å3_per_atom": 27.48, "magnetic_order": "antiferromagnetic", "kind_of_order_is_decided_in_this_method": true, "net_moment_μB_per_formula_unit": 0.0, "dimensions_of_bonding": 3, "is_polar": false, "nearest_neighbours_Å": {"La–Co": 2.97, "La–Ag": 3.42}, "neighbours": {"La1": "4 Co at 3.11 Å, 2 Ag at 3.44 Å and 8 La at 3.52 Å", "La2": "3 Co at 2.97 Å, 2 Ag at 3.42 Å and 5 La at 3.52 to 3.85 Å", "Co": "8 La (6 at 2.97 and 2 at 3.11 Å) and 1 Co at 3.04 Å", "Ag": "10 La (8 at 3.42 and 2 at 3.44 Å)"}, "lowest_mixture_of_other_formulas": [{"formula": "La3CoAg", "space_group": "Pnma", "share_of_atoms": 0.625, "formation_energy_eV_per_atom": -0.143, "structure_is_by_analogy": true}, {"formula": "La4Co", "space_group": "I4_1/amd", "share_of_atoms": 0.208, "formation_energy_eV_per_atom": -0.05, "structure_is_from": "Alexandria"}, {"formula": "LaCo", "space_group": "P6_3/mmc", "share_of_atoms": 0.167, "formation_energy_eV_per_atom": -0.07, "structure_is_from": "our own calculations"}], "energy_above_that_mixture_meV_per_atom": 57}, "structure": {"cell": {"a": 7.998, "c": 13.747}, "sites": [["La", "4c", 0, 0, 0], ["La", "16l", 0.1578, 0.6578, 0.1321], ["Co", "8h", 0.3654, 0.8654, 0], ["Ag", "4a", 0, 0, 0.25]], "relaxed_in": "r²SCAN", "before_relaxation": {"source": "a calculated one from the Alexandria database", "space_group": "I4/mcm", "cell": {"a": 7.823, "c": 14.234}, "sites": [["La", "4c", 0, 0, 0], ["La", "16l", 0.1604, 0.6604, 0.1296], ["Co", "8h", 0.3644, 0.8644, 0], ["Ag", "4a", 0, 0, 0.25]]}}, "notes_on_the_results": {"notes": ["The relaxed crystal is itself among the listed phases, one from Alexandria.", "In its magnetic order, a distortion strains the crystal by up to 0.7% and shifts atoms by up to 0.03 Å, which is averaged out in the structure that is given."]}, "run_times": {"relaxation_and_ground_state": ["The learned potential PET-OMat, first guess at the structure, which DFT may not use (16 atoms): 9 s on 4 vCPUs (AMD EPYC).", "r²SCAN single point, 3 runs (16 atoms): from 16 s (5×5×5 k-mesh, light settings) to 48 s (3×3×3 k-mesh, spin-polarised) on 4 vCPUs (AMD EPYC), summing to 99 s.", "r²SCAN single point, 19 runs (spin-polarised): from 17 s (16 atoms, 5×5×5 k-mesh, light settings) to 2.6 min (32 atoms, 128 k-points) on 16 vCPUs (AMD EPYC), summing to 17 min.", "r²SCAN relaxation, 4 runs (spin-polarised): from 46 s (16 atoms, 5×5×5 k-mesh, 7 steps) to 3.0 min (32 atoms, 48 k-points, 6 steps) on 16 vCPUs (AMD EPYC), summing to 6.0 min.", "r²SCAN single point, 3 runs (spin-polarised, light settings): from 88 s (16 atoms, 5×5×5 k-mesh) to 13 min (32 atoms, 64 k-points) on 16 vCPUs (AMD EPYC), summing to 17 min.", "r²SCAN single point with band energies (32 atoms, 128 k-points, bands at 70 k-points, spin-polarised): 4.8 min on 16 vCPUs (AMD EPYC).", "Together these used 12 vCPU-hours."]}}